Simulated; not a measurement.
{"formula": "YPdZn", "space_group": "P-62m", "property": "relaxed structure and formation energy", "method": {"name": "r²SCAN", "program": "dft", "known_error": "On alloys and other crystals with few anions or none in our tests, it missed measured formation enthalpies by 0.05 eV per atom and volumes by 1.5% on average. Its competing phases and elements may have used one too. Put on one zero, their energies agreed within 0.13 meV per atom in nine of ten, but about one magnetic run in fifty ended in another state."}, "notes": ["A learned potential took the relaxation's first steps, and DFT finished it. No distortion of lower symmetry was looked for, except any that an order of spins or orbitals brings, so the crystal may be unstable against one.", "The hull is built from a list of measured and predicted phases of these elements, in the same method. Most of those were relaxed by a learned potential and then loosely by DFT, which in a few left the potential's cell as it was.", "In our tests the cohesive energies of 22 transition metals missed by 0.4 eV per atom on average, and a compound carries its elements' errors in proportion.", "The states at the Fermi level are averaged over about 0.1 eV.", "A label such as Pd1 counts that element's sites, in the structure's order.", "A real form can lie above another if it is made at high pressure or temperature. DFT can also misrank two forms, as r²SCAN puts rutile above anatase, and hcp Co above bcc."], "structure": {"cell": {"a": 7.256, "c": 3.849}, "sites": [["Y", "3f", 0.4056, 0, 0], ["Pd", "1a", 0, 0, 0], ["Pd", "2d", "1/3", "2/3", 0.5], ["Zn", "3g", 0.7509, 0, 0.5]], "relaxed_in": "r²SCAN", "before_relaxation": {"source": "a calculated one from the Materials Project", "space_group": "P-62m", "cell": {"a": 7.245, "c": 3.872}, "sites": [["Y", "3f", 0.4043, 0, 0], ["Pd", "1a", 0, 0, 0], ["Pd", "2d", "1/3", "2/3", 0.5], ["Zn", "3g", 0.75, 0, 0.5]]}}, "values": {"formation_energy_eV_per_atom": -0.758, "energy_above_hull_meV_per_atom": 13, "cohesive_energy_eV_per_atom": 3.99, "band_gap_eV": 0.0, "states_at_fermi_level_per_eV_per_atom": 0.73, "unenhanced_sommerfeld_coefficient_mJ_per_K2_per_mol_of_atoms": 1.73, "density_g_per_cm3": 7.4, "volume_Å3_per_atom": 19.5, "magnetic_order": "none", "dimensions_of_bonding": 3, "is_polar": false, "nearest_neighbours_Å": {"Pd–Zn": 2.64, "Y–Pd": 2.93}, "neighbours": {"Y": "5 Pd (4 at 2.93 and 1 at 2.94 Å) and 6 Zn (2 at 3.16 and 4 at 3.21 Å)", "Pd1": "6 Zn at 2.64 Å and 3 Y at 2.94 Å", "Pd2": "3 Zn at 2.78 Å and 6 Y at 2.93 Å", "Zn": "4 Pd (2 at 2.64 and 2 at 2.78 Å), 2 Zn at 3.13 Å and 6 Y (2 at 3.16 and 4 at 3.21 Å)"}, "shortest_distances_of_other_pairs_Å": {"Y–Y": 3.82, "Pd–Pd": 3.85}, "lowest_mixture_of_other_formulas": [{"formula": "Y2Pd2Zn3", "space_group": "C2/m", "share_of_atoms": 0.778, "formation_energy_eV_per_atom": -0.677, "structure_is_from": "Alexandria"}, {"formula": "YPd", "space_group": "Cmcm", "share_of_atoms": 0.222, "formation_energy_eV_per_atom": -0.921, "structure_is_from": "the Materials Project"}], "energy_above_that_mixture_meV_per_atom": -27}, "notes_on_the_results": {"notes": ["The formation energy is relative to hcp Y (ferromagnetic in r²SCAN, unlike the real metal; the moments lower it by about 40 meV per atom), fcc Pd (ferromagnetic in r²SCAN, unlike the real metal; the moments lower it by about 10 meV per atom) and hcp Zn.", "The crystal lies 13 meV per atom above another structure of this formula, one from the Materials Project in space group Pnma. That structure has a formation energy of −0.771 eV per atom and 19.4 Å³ per atom, and is listed with 12 atoms in its primitive cell. On its own mesh of k-points, that structure's gap is zero in r²SCAN. The Materials Project or the COD lists a sample in that space group.", "The relaxed crystal is itself among the listed phases, one from the Materials Project, and the Materials Project or the COD lists a sample in its space group.", "No lower state came from starting with parallel or opposed spins."]}, "run_times": {"relaxation_and_ground_state": ["r²SCAN single point, 11 runs: from 9 s (9 atoms, 225 k-points, light settings) to 33 s (18 atoms, 5×5×5 k-mesh, spin-polarised, light settings) on 4 vCPUs (AMD EPYC), summing to 3.2 min.", "r²SCAN single point, 3 runs (18 atoms, spin-polarised, light settings): from 28 s (5×5×5 k-mesh) to 32 s (180 k-points) on 16 vCPUs (AMD EPYC), summing to 90 s.", "r²SCAN relaxation (9 atoms, 250 k-points, 5 steps): 27 s on 4 vCPUs (AMD EPYC).", "r²SCAN relaxation (9 atoms, 637 k-points, 4 steps): 13 s on 16 vCPUs (AMD EPYC).", "r²SCAN single point with band energies (9 atoms, 360 k-points, bands at 128 k-points): 11 s on 16 vCPUs (AMD EPYC).", "Together these used 45 vCPU-minutes."]}}